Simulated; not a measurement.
{"formula": "AuSn4", "space_group": "Ccce", "property": "core-level binding energy in X-ray photoemission", "of": {"line": "Sn 3d5/2"}, "method": {"name": "HSE06 without the valence electrons' spin–orbit coupling, with a core electron lifted to the Fermi level on one atom in a supercell of 40 atoms, and the valence electrons relaxed (ΔSCF)", "program": "dft", "known_error": "In our tests without moments, this calculation in HSE06 put 15 measured lines of elements past Ti too low by 0.4 to 2.8 eV, so only differences between one element's crystals should be set against measurements."}, "notes": ["The energies are the calculation's own, with no measured line to set their scale. In the supercell, the DFT code's search for a lower state of the electrons was off. Satellites, vibrations and surfaces are left out.", "The remaining notes are on the crystal's structure and ground state.", "r²SCAN puts grey tin, the reference for Sn, about 0.1 eV per atom too far below white tin, the metal (against the real difference in Mehl et al., arXiv:2010.07168). So a metal's formation energy can be about 0.1 eV too high for each Sn atom, as our fit to measured intermetallics also finds, with a wide scatter. That changes its energy above the hull only where elemental Sn is a competing phase."], "values": {"binding_energy_from_the_fermi_level_eV": 482.53, "counted_from": "the Fermi level"}, "structure": {"origin_choice": 2, "cell": {"a": 6.577, "b": 11.853, "c": 6.538}, "sites": [["Au", "4a", 0, 0.25, 0.25], ["Sn", "16i", 0.1647, 0.1194, 0.5852]], "relaxed_in": "r²SCAN", "starting_structure": "a measured one from the Crystallography Open Database"}, "ground_state": {"method": "r²SCAN", "program": "dft", "energy_above_hull_meV_per_atom": 85, "magnetic_order": "none"}, "notes_on_the_results": {"notes": ["The same calculation in plain r²SCAN gives 484.95 eV. Part of that difference is the core's own, and alike in all of the element's crystals.", "The remaining notes are on the crystal's structure and ground state.", "The crystal's relaxation began in space group Aea2 with 10 atoms in the primitive cell, and ended within 0.03 Å of the higher symmetry of space group Ccce."]}, "run_times": {"this_property": ["HSE06 single point (10 atoms, 128 k-points): 3.5 min on 16 vCPUs (AMD EPYC).", "HSE06 ΔSCF core-level binding energy from a ground state and a spin-polarised core-hole run (40 atoms, 32 k-points): 3.1 h on 32 vCPUs (Intel Xeon).", "r²SCAN single point (10 atoms, 128 k-points): 14 s on 4 vCPUs (AMD EPYC).", "r²SCAN ΔSCF core-level binding energy from a ground state and a spin-polarised core-hole run (40 atoms, 32 k-points): 6.0 min on 16 vCPUs (AMD EPYC).", "Together these used 103 vCPU-hours."]}}